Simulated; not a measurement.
{"material": "amorphous Ge₄₉Sb₂₁Te₃₀", "family": "selector and phase-change alloys", "design": {"base": "Ge", "second": "Te", "second_percent": 30, "third": "Sb", "third_percent": 21, "fourth": null, "fourth_percent": 0}, "nominal_atomic_percent": {"Ge": 49.0, "Sb": 21.0, "Te": 30.0}, "method": "One cell of this glass, which learned potentials quenched from the melt and DFT then relaxed. One cell's values scatter about the glass's. The melts were cooled under a load, which was chosen to bring six trial glasses near their measured densities. So fast a quench leaves more disorder than a real glass has, and the composition may really crystallise or unmix. VASP then calculated the cells in r²SCAN+rVV10 at one k-point, without spin. A cell counts as relaxed if no force is over 0.15 eV/Å. A learned potential proposes how the ions follow a strain or a field, and directions in which it slides are pinned. That can leave one cell's modulus a fifth too high. The moduli are Voigt's averages, an upper bound. Neighbours are counted within 0.4 Å of the sum of their covalent radii but not across four-membered rings, and their means are over the atoms. The mean bond length averages each kind of bond's median. The formation energy is from the elements' crystals and molecules, whose runs had their own cutoff and k-meshes, with no correction. The electrons' responses are plain r²SCAN's. The spectrum is of independent electrons on a finer mesh, with the empty bands raised by HSE06's shift. Tauc's line is fitted where α is 100,000 to 400,000 per cm. The index is at 1550 nm, from that spectrum alone. The index leaves out the defects' absorption, below the Tauc gap or under 0.25 eV in r²SCAN. A nearly gapless cell's index can be a fifth from the others'.", "check_against_measurements": {"summary": "Against measurements on chalcogenide films and glasses, this method's mean error, and its root-mean-square error in a change, were: density 3% low and 4% (32 cases, and 1 with no value); Young's modulus 14% low and 20% (32 cases); index 7% high and 11% (18 cases); dielectric constant κ 4% high and 24% (8 cases, and 2 with no value); Tauc gap 22% low and 29% (27 cases). Over amorphous materials of all sorts, they were 1% high and 2% for 50 bond lengths, and 1% high and 13% for 53 coordination numbers. Between like materials the Tauc gap did no better than predicting no change. There were too few cases to judge dielectric constant κ. No formation energy or thermal conductivity was compared.", "properties": {"density": {"bar": "met", "least_change_taken_as_resolved": "10%"}, "Young's modulus": {"bar": "missed, with an error in a change of 20%, against a bar of 13% and 44% for predicting no change", "least_change_taken_as_resolved": "22%"}, "refractive index": {"bar": "missed, with an error in a change of 11%, against a bar of 3.5% and 22% for predicting no change", "least_change_taken_as_resolved": "13%"}, "mean bond length": {"bar": "missed, with an error in a change of 2.7% among films, against a bar of 2% and 22% for predicting no change", "least_change_taken_as_resolved": "4%"}, "mean coordination number": {"bar": "missed, with an error in a change of 13% (15% among films), against a bar of 10% and 69% for predicting no change", "least_change_taken_as_resolved": "17%"}}, "failed": {"Tauc gap, between like materials": "an error in a change of 29%, against a bar of 9% and 24% for predicting no change"}}, "atoms_in_the_cell": {"Ge": 47, "Sb": 20, "Te": 29}, "density_g_per_cm3": 5.612, "youngs_modulus_gpa": 38.613, "mean_coordination": 3.208, "mean_bond_length_angstrom": 2.649, "formation_energy_ev_per_atom": 0.087, "refractive_index": 5.215, "bulk_modulus_gpa": 26.652, "shear_modulus_gpa": 15.34, "hse06_gap_between_levels_at_gamma_ev": 0.551, "failures": ["It gave no response to a field. Its gap in r²SCAN is under 0.25 eV, which is too narrow for a finite field."], "structure_from_the_learned_potential": {"cubic_cell_side_angstrom": 14.103, "positions_angstrom": {"Ge": [[8.167, 1.495, 5.246], [5.418, 6.064, 5.158], [11.304, 10.138, 5.1], [6.899, 8.614, 12.25], [8.339, 11.15, 1.452], [7.122, 1.356, 10.808], [0.631, 3.099, 9.879], [9.964, 7.916, 2.413], [6.736, 8.061, 4.593], [10.571, 10.122, 1.429], [3.951, 2.419, 9.097], [6.89, 5.562, 1.308], [9.577, 11.839, 5.381], [2.931, 2.291, 13.334], [3.514, 12.713, 2.474], [12.726, 10.122, 7.102], [13.248, 2.66, 13.474], [7.661, 11.815, 3.758], [4.699, 10.02, 0.816], [3.135, 8.494, 13.784], [8.47, 5.242, 6.554], [13.923, 5.445, 9.199], [12.412, 10.675, 2.999], [8.932, 11.385, 7.707], [3.237, 5.456, 2.143], [13.661, 8.805, 14.002], [0.991, 5.426, 1.219], [12.921, 6.582, 5.071], [7.447, 12.558, 13.696], [6.315, 4.493, 3.483], [11.75, 0.256, 3.707], [5.344, 11.134, 9.62], [7.018, 9.265, 0.619], [8.344, 0.842, 8.636], [8.696, 7.61, 5.979], [13.675, 12.353, 7.503], [11.317, 2.315, 0.893], [1.142, 3.072, 0.704], [10.043, 7.447, 9.306], [10.738, 7.822, 4.731], [10.251, 5.14, 8.237], [7.551, 7.67, 2.327], [13.61, 12.775, 3.376], [8.972, 4.379, 11.944], [10.27, 0.084, 5.663], [13.033, 5.675, 2.638], [8.524, 8.92, 8.036]], "Sb": [[1.216, 2.028, 3.138], [2.503, 13.941, 12.403], [1.139, 9.296, 10.496], [1.281, 12.092, 9.586], [2.94, 6.653, 4.474], [11.157, 6.229, 0.758], [11.332, 9.67, 13.021], [4.142, 3.003, 2.838], [4.749, 12.616, 0.063], [1.074, 10.959, 13.55], [8.829, 3.871, 4.224], [6.966, 0.237, 3.185], [9.23, 4.042, 0.596], [5.724, 10.482, 5.071], [0.872, 6.716, 12.993], [3.554, 10.159, 3.221], [11.931, 0.302, 7.801], [2.565, 8.448, 8.099], [1.134, 13.352, 1.356], [6.036, 5.085, 7.587]], "Te": [[12.757, 4.9, 12.234], [13.946, 8.56, 2.499], [0.534, 8.671, 6.09], [8.486, 0.746, 12.978], [12.449, 2.855, 3.28], [10.342, 12.804, 9.5], [4.59, 6.175, 0.017], [5.257, 2.235, 0.379], [7.906, 11.029, 11.579], [3.311, 11.523, 7.744], [6.188, 2.221, 7.057], [1.106, 12.67, 5.394], [12.495, 4.585, 6.952], [2.832, 3.92, 11.261], [10.366, 3.155, 9.972], [6.755, 12.784, 7.759], [12.799, 12.036, 12.452], [2.294, 5.518, 8.124], [12.152, 9.024, 9.446], [3.899, 8.921, 11.309], [13.761, 1.128, 11.419], [4.727, 0.16, 10.531], [9.36, 7.068, 11.838], [1.659, 1.443, 8.099], [1.865, 4.096, 5.221], [6.077, 8.539, 8.621], [6.512, 3.891, 11.206], [10.557, 13.952, 1.435], [4.452, 0.011, 4.467]]}}, "structure_relaxed_by_dft": {"cubic_cell_side_angstrom": 14.137, "positions_angstrom": {"Ge": [[8.542, 1.296, 5.406], [5.386, 6.075, 5.14], [11.266, 10.013, 5.13], [7.087, 8.558, 12.259], [8.391, 11.206, 1.48], [7.381, 1.767, 10.616], [0.649, 3.109, 10.014], [9.945, 7.844, 2.502], [6.684, 8.123, 4.646], [10.583, 10.093, 1.548], [3.976, 2.47, 9.211], [6.919, 5.556, 1.407], [9.602, 11.787, 5.314], [2.91, 2.206, 13.392], [3.684, 12.71, 2.398], [12.687, 10.157, 7.096], [13.212, 2.472, 13.485], [7.669, 11.832, 3.761], [4.792, 10.053, 0.661], [3.091, 8.563, 13.76], [8.369, 5.211, 6.786], [13.926, 5.473, 9.312], [12.472, 10.592, 3.08], [8.958, 11.554, 7.687], [3.192, 5.394, 2.147], [13.73, 8.776, 13.954], [0.971, 5.286, 1.124], [12.934, 6.47, 5.164], [7.616, 12.661, 13.692], [6.361, 4.401, 3.582], [12.019, 0.098, 3.489], [5.353, 11.148, 9.928], [7.123, 9.283, 0.572], [7.804, 1.232, 7.865], [8.624, 7.579, 6.056], [13.745, 12.333, 7.455], [11.247, 2.262, 0.893], [1.075, 2.897, 0.702], [10.061, 7.573, 9.351], [10.71, 7.67, 4.823], [10.203, 5.19, 8.428], [7.53, 7.723, 2.379], [13.857, 12.621, 3.363], [8.909, 4.591, 12.093], [10.589, 14.034, 5.429], [13.12, 5.652, 2.628], [8.554, 9.058, 8.033]], "Sb": [[1.27, 2.056, 3.22], [2.739, 13.895, 12.296], [1.002, 9.134, 10.369], [1.095, 12.051, 9.72], [2.901, 6.681, 4.441], [11.163, 6.247, 0.82], [11.347, 9.769, 13.166], [4.144, 2.946, 2.892], [4.891, 12.708, 14.108], [1.101, 11.028, 13.495], [8.866, 3.849, 4.496], [7.208, 0.29, 3.264], [9.202, 4.11, 0.665], [5.67, 10.557, 5.072], [0.892, 6.569, 12.938], [3.662, 10.112, 3.093], [12.088, 0.287, 7.608], [2.533, 8.521, 8.012], [1.266, 13.251, 1.294], [5.829, 5.173, 7.659]], "Te": [[12.723, 4.813, 12.356], [14.063, 8.567, 2.423], [0.433, 8.655, 6.085], [8.673, 0.756, 12.828], [12.442, 2.763, 3.356], [10.349, 13.086, 9.345], [4.606, 6.206, 0.11], [5.256, 2.247, 0.383], [8.035, 11.052, 11.62], [3.3, 11.654, 8.042], [5.518, 2.403, 6.838], [1.304, 12.496, 5.43], [12.423, 4.593, 7.092], [2.734, 4.027, 11.486], [10.264, 3.243, 10.218], [6.677, 12.846, 7.702], [12.756, 12.176, 12.716], [2.243, 5.555, 8.135], [12.016, 9.349, 9.528], [3.854, 8.869, 11.233], [13.822, 1.03, 11.358], [4.999, 0.264, 10.56], [9.631, 7.197, 11.932], [1.711, 1.507, 8.176], [1.756, 4.118, 5.253], [6.075, 8.757, 8.571], [6.464, 4.268, 11.321], [10.453, 13.929, 1.452], [4.605, 14.135, 4.443]]}}, "run_times": ["melt and quench on a learned NEP in LAMMPS, and an anneal on PET-MAD-S 1.6, 6 runs (96 to 104 atoms): 776 to 1,447 s each on 4 vCPUs (AMD EPYC, Intel Xeon).", "r²SCAN+rVV10 relaxation in VASP, 6 runs (96 to 104 atoms): 369 to 1,483 s each on 16 vCPUs (AMD EPYC, Intel Xeon).", "a step, with no result, 4 runs: 43 to 144 s each on 16 vCPUs (AMD EPYC, Intel Xeon).", "r²SCAN+rVV10 elastic constants in VASP, 6 runs (96 to 104 atoms): 675 to 1,615 s each on 16 vCPUs (AMD EPYC, Intel Xeon).", "HSE06 levels in VASP, 4 runs (96 to 104 atoms): 143 to 327 s each on 16 vCPUs (AMD EPYC).", "r²SCAN optical spectrum in VASP, 4 runs (96 to 104 atoms): 375 to 731 s each on 16 vCPUs (AMD EPYC)."]}